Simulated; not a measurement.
{"formula": "C6H16Br4N2Pb", "space_group": "P2_1/c", "property": "electric field gradients and quadrupole couplings", "method": {"name": "r²SCAN+rVV10", "program": "dft", "known_error": "In our tests on 74 crystals, 83 quadrupole couplings of various elements lay typically 10% from the measured ones, and within 25% four times in five, though small ones can be far off."}, "notes": ["The gradients are for atoms at rest. Vzz is the tensor's principal value of largest size. A coupling is the size of eQVzz/h, for the isotope's tabulated quadrupole moment Q (Stone, IAEA, INDC(NDS)-0833, 2021). A site's number counts its element's sites in the structure's order.", "Spin–orbit coupling is left out, which can move the gradients at and beside Pb. In our tests it moved some heavy elements' by next to nothing, and Bi's in Bi₂Se₃ by over half.", "We haven't compared a gradient at Pb with measurement, so the known error doesn't cover it.", "Our tests had no ²H, and no ¹⁴N in a molecule. Where water or a CH₃, NH₃ or NH₄ group turns, a measured coupling is an average, and can be far smaller.", "The remaining notes are on the crystal's structure and ground state.", "Without spin–orbit coupling, the gap in r²SCAN+rVV10 of a halide of Tl or Pb is typically about 10% too narrow.", "With spin–orbit coupling a gap in r²SCAN+rVV10 is usually too narrow, so it needn't be nearer the real one than the gap without."], "structure": {"cell": {"a": 12.069, "b": 7.738, "c": 8.389, "beta": 105.53}, "sites": [["N", "4e", 0.2146, 0.0053, 0.6688], ["H", "4e", 0.1426, 0.5479, 0.0897], ["H", "4e", 0.2023, 0.4792, 0.2853], ["H", "4e", 0.2245, 0.1288, 0.6259], ["H", "4e", 0.3055, 0.732, 0.2195], ["H", "4e", 0.3503, 0.0245, 0.4593], ["H", "4e", 0.4185, 0.6864, 0.0113], ["H", "4e", 0.4297, 0.1235, 0.7529], ["H", "4e", 0.5022, 0.5836, 0.3087], ["Pb", "2a", 0, 0, 0], ["C", "4e", 0.3164, 0.6021, 0.1785], ["C", "4e", 0.3817, 0.5731, 0.0531], ["C", "4e", 0.4305, 0.5143, 0.2295], ["Br", "4e", 0.0513, 0.6837, 0.827], ["Br", "4e", 0.2512, 0.0879, 0.0683]], "relaxed_in": "r²SCAN+rVV10", "starting_structure": "a measured one from the Crystallography Open Database"}, "values": {"sites": {"N": {"Vzz_1e21_V_per_m2": 1.86, "asymmetry": 0.29, "isotope": "14N", "quadrupole_coupling_size_MHz": 0.921, "highest_NQR_line_MHz": 0.756}, "H1": {"Vzz_1e21_V_per_m2": 2.98, "asymmetry": 0.03, "isotope": "2H", "quadrupole_coupling_size_MHz": 0.206, "highest_NQR_line_MHz": 0.156}, "H2": {"Vzz_1e21_V_per_m2": 2.79, "asymmetry": 0.03, "isotope": "2H", "quadrupole_coupling_size_MHz": 0.193, "highest_NQR_line_MHz": 0.146}, "H3": {"Vzz_1e21_V_per_m2": 2.61, "asymmetry": 0.04, "isotope": "2H", "quadrupole_coupling_size_MHz": 0.181, "highest_NQR_line_MHz": 0.137}, "H4": {"Vzz_1e21_V_per_m2": 2.79, "asymmetry": 0.13, "isotope": "2H", "quadrupole_coupling_size_MHz": 0.193, "highest_NQR_line_MHz": 0.151}, "H5": {"Vzz_1e21_V_per_m2": 2.85, "asymmetry": 0.07, "isotope": "2H", "quadrupole_coupling_size_MHz": 0.197, "highest_NQR_line_MHz": 0.151}, "H6": {"Vzz_1e21_V_per_m2": 2.93, "asymmetry": 0.07, "isotope": "2H", "quadrupole_coupling_size_MHz": 0.202, "highest_NQR_line_MHz": 0.155}, "H7": {"Vzz_1e21_V_per_m2": 2.89, "asymmetry": 0.07, "isotope": "2H", "quadrupole_coupling_size_MHz": 0.2, "highest_NQR_line_MHz": 0.153}, "H8": {"Vzz_1e21_V_per_m2": 2.89, "asymmetry": 0.06, "isotope": "2H", "quadrupole_coupling_size_MHz": 0.199, "highest_NQR_line_MHz": 0.153}, "Pb": {"Vzz_1e21_V_per_m2": -7.02, "asymmetry": 0.6}, "C1": {"Vzz_1e21_V_per_m2": 4.1, "asymmetry": 0.57}, "C2": {"Vzz_1e21_V_per_m2": 1.83, "asymmetry": 0.11}, "C3": {"Vzz_1e21_V_per_m2": 1.85, "asymmetry": 0.13}, "Br1": {"Vzz_1e21_V_per_m2": 16.5, "asymmetry": 0.35, "Vzz_axis": "at 68° to the line to its nearest atom, an H", "isotope": "79Br", "quadrupole_coupling_size_MHz": 123, "highest_NQR_line_MHz": 62.8}, "Br2": {"Vzz_1e21_V_per_m2": 8.66, "asymmetry": 0.5, "Vzz_axis": "at 80° to the line to its nearest atom, an H", "isotope": "79Br", "quadrupole_coupling_size_MHz": 64.6, "highest_NQR_line_MHz": 33.6}}}, "ground_state": {"method": "r²SCAN+rVV10", "program": "dft", "energy_above_hull_meV_per_atom": 137, "magnetic_order": "none"}, "notes_on_the_results": {"notes": ["By Löwdin's projections, Br1's p orbital along the axis of Vzz holds 1.70 electrons, and the two across it 1.91 each on average; Br2's p orbital along the axis of Vzz holds 1.79 electrons, and the two across it 1.90 each on average. These counts move charge from anions to cations, so they compare only between sites with like neighbours, and to about 0.03 electron. In our tests such counts followed large changes of a gradient, but not always those of about 10%."]}, "run_times": {"this_property": ["r²SCAN+rVV10 single point with electric field gradients (58 atoms, 60 k-points): 23 s on 16 vCPUs (AMD EPYC).", "r²SCAN+rVV10 single point (58 atoms, 60 k-points): 37 s on 16 vCPUs (AMD EPYC).", "Together these used 16 vCPU-minutes."]}}